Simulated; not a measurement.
{"material": "amorphous C₅₇B₃₅Si₈ at 2.946 g/cm³", "nominal_atomic_percent": {"B": 35.0, "C": 57.0, "Si": 8.0}, "how_its_cells_were_made": "Learned potentials (NEPs) cooled 6 melts of about 100 atoms (starting temperature 4200 to 4700 K) at 9.4 to 150 K/ps, at the stated density. Of several coolings of each, the amorphous one of lowest energy was annealed by the learned potential PET-MAD. The amorphous ones were 3 from NEP89 and 3 from the NEP fitted to PBEsol. VASP, in r²SCAN+rVV10 without spin, then relaxed each glass's atoms at 0 K. Springs hindered gas molecules from forming while it was hot. The density is an input. So fast a quench leaves far more dangling bonds than a real film has, and the composition may really crystallise or unmix.", "cell": "Number 3 of 6. One cell's values scatter about the glass's.", "atoms_in_the_cell": {"B": 34, "C": 56, "Si": 8}, "structure": {"method": "A learned potential's quench, last relaxed in r²SCAN+rVV10 by our DFT code.", "cubic_cell_side_angstrom": 8.933, "positions_angstrom": {"B": [[8.58, 8.62, 0.52], [4.06, 0.72, 8.19], [3.45, 3.75, 7.96], [6.73, 3.67, 7.25], [3.83, 8.64, 6.18], [8.6, 4.48, 0.36], [6.65, 2.52, 0.79], [6.26, 5.69, 5.12], [3.8, 0.67, 3.73], [5.83, 8.17, 2.13], [1.84, 0.54, 7.43], [4.01, 6.42, 7.25], [8.25, 3.42, 2.9], [7.47, 1.33, 8.66], [6.98, 1.54, 3.02], [6.03, 7.98, 0.0], [3.45, 3.88, 0.75], [0.37, 2.62, 4.39], [6.96, 1.12, 6.08], [1.41, 8.24, 2.21], [2.19, 4.53, 4.13], [2.04, 4.15, 8.73], [6.04, 2.28, 8.11], [1.08, 6.08, 0.34], [3.39, 3.76, 2.97], [3.68, 7.19, 8.89], [3.3, 6.32, 1.65], [4.62, 1.62, 1.95], [8.31, 0.48, 2.32], [7.38, 5.16, 6.69], [1.68, 4.36, 2.47], [8.69, 5.59, 4.48], [4.44, 4.18, 6.4], [4.46, 6.08, 4.15]], "C": [[0.54, 6.72, 6.63], [6.04, 6.53, 8.53], [0.81, 2.28, 1.05], [5.97, 4.33, 5.97], [1.21, 1.73, 3.45], [0.7, 3.39, 8.9], [7.78, 2.52, 4.09], [7.67, 8.76, 5.7], [6.95, 8.9, 2.86], [2.21, 1.72, 0.83], [7.11, 5.89, 2.53], [0.64, 7.56, 1.05], [4.66, 5.9, 2.44], [2.74, 7.52, 2.56], [3.26, 5.46, 4.85], [7.04, 6.22, 7.67], [8.6, 1.28, 0.95], [4.67, 7.41, 6.28], [4.51, 0.09, 1.58], [8.83, 5.41, 6.01], [3.82, 2.8, 6.8], [3.33, 5.28, 6.36], [0.89, 4.28, 6.33], [0.86, 5.56, 3.4], [4.45, 0.63, 5.12], [7.41, 2.16, 7.18], [7.08, 4.38, 2.26], [1.38, 3.62, 5.08], [5.38, 6.99, 5.13], [1.43, 7.61, 5.7], [2.58, 1.05, 8.66], [0.8, 2.98, 2.42], [5.85, 3.71, 2.8], [4.75, 5.89, 8.59], [5.43, 1.44, 5.73], [5.88, 6.65, 2.14], [3.58, 2.28, 3.11], [7.18, 4.02, 0.78], [1.46, 6.2, 7.73], [2.3, 5.14, 1.17], [2.04, 4.9, 7.15], [2.59, 1.59, 3.94], [2.6, 7.17, 7.82], [4.56, 8.51, 0.16], [4.68, 4.45, 8.79], [5.96, 2.31, 2.17], [0.65, 0.35, 3.15], [2.41, 8.18, 6.75], [3.33, 2.44, 1.51], [7.34, 6.04, 4.03], [6.03, 3.82, 8.72], [1.06, 1.36, 6.43], [3.71, 8.56, 2.63], [4.69, 4.5, 2.63], [4.83, 1.75, 7.18], [7.32, 8.73, 8.61]], "Si": [[8.8, 6.16, 1.91], [2.11, 6.78, 4.18], [2.47, 2.29, 5.65], [0.21, 2.78, 7.25], [7.96, 7.71, 7.21], [6.12, 3.05, 4.66], [0.44, 0.15, 5.09], [6.85, 7.84, 4.37]]}}, "density": {"method": "It's an input.", "g_per_cm3": 2.95}, "pressure": {"method": "The static pressure at that density, in r²SCAN+rVV10 by our DFT code.", "known_error": "It was within 1.5 GPa of VASP's in 19 films. It depends on the quench, and isn't a prediction of a deposited film's stress.", "caution": "Some of these results are doubtful; see the notes after them.", "gpa": 15.6, "notes_on_the_results": {"caution": ["At this density the quenched network is strongly compressed, so the values below aren't those of a film that is free of stress."]}}, "thermal_conductivity": {"method": "Calculated by the harmonic theory of Allen and Feldman, in r²SCAN+rVV10 without spin, by our plane-wave PAW DFT code. That relaxed the cell's atoms again at its volume, to 0.003 eV/Å, and found its force constants by perturbation theory, at 500 eV and the k-point (¼, ¼, ¼). They were interpolated to 4×4×4 wavevectors. The long-ranged forces of the Born charges are left out in this cell, where the filled and empty levels at that k-point, which may be a defect's, lie within 0.5 eV, and the levels there are smeared by 0.05 eV. A mode's diffusivity sums its couplings to the others by the heat flux, and we gave that sum's delta function a Gaussian's standard deviation of 2.5 meV, which is four spacings of the lower half of the modes. The modes have Bose–Einstein statistics, and the structure is frozen at every temperature. Anharmonicity, the long free paths of sound waves, any electrons' heat and a film's interfaces are left out.", "known_error": "It failed its check, and can read far too low. For 17 films of silicon nitride, silicon and carbon at room temperature, it gave a median 0.7 of the measured value, and 0.4 to 1.0 for eight in ten. It told them apart no better than one constant does. Hydrogenated silicon came out at a third of the measured value, and a bulk diamond-like carbon at under a tenth. Three carbon films read 0.8 to 1.5 at room temperature, and 0.4 to 0.9 at 100 K.", "cautions": ["Some of these results are doubtful; see the notes after them."], "at_300_k_w_per_m_k": 1.78, "along_x_y_and_z_at_300_k_w_per_m_k": [1.91, 1.76, 1.66], "by_temperature_w_per_m_k": {"100 K": 0.472, "150 K": 0.863, "200 K": 1.23, "250 K": 1.53, "300 K": 1.78, "400 K": 2.12, "500 K": 2.34, "600 K": 2.47}, "notes_on_the_results": {"cautions": ["In this cell, halving or doubling the Gaussian changes the value at 300 K by 11%.", "In this cell, halving or doubling the Gaussian changes the value at 100 K by 32%."]}}, "run_times": ["r²SCAN+rVV10 relaxation, perturbation theory and Allen–Feldman sums in our DFT code (98 atoms): 272 s on 16 vCPUs (AMD EPYC)."]}